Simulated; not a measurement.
{"formula": "Al2TeO6", "space_group": "Pnnm", "property": "band gap", "method": {"name": "HSE06, without phonons or spin–orbit coupling, but for the values that name the coupling", "program": "dft", "known_error": "In our tests on crystals other than halides to which it gave 4 to 6 eV, HSE06 missed 14 measured band gaps by 0.4 eV on average, nearly always too narrow, and 28 edges of absorption by as much, either way."}, "notes": ["The change that spin–orbit coupling makes to the gap is from HSE06 made self-consistent with it."], "structure": {"cell": {"a": 4.475, "b": 4.982, "c": 8.182}, "sites": [["Al", "4e", 0, 0, 0.1874], ["Te", "2c", 0, 0.5, 0], ["O", "4g", 0.2008, 0.1674, 0], ["O", "8h", 0.2364, 0.6683, 0.1693]], "relaxed_in": "r²SCAN", "starting_structure": "a calculated one from the Alexandria database"}, "values": {"band_gap_eV": 5.02, "gap_type": "direct", "valence_top_at": "Γ", "conduction_bottom_at": "Γ", "least_direct_gap_eV": 5.02, "band_gap_with_spin_orbit_eV": 5.02, "least_direct_gap_with_spin_orbit_eV": 5.02}, "ground_state": {"method": "r²SCAN", "program": "dft", "energy_above_hull_meV_per_atom": 88, "band_gap_eV": 3.84, "band_gap_with_spin_orbit_eV": 3.85, "magnetic_order": "none"}, "notes_on_the_results": {"notes": ["The remaining notes are on the crystal's structure and ground state.", "The crystal lies 88 meV per atom above another structure of this formula, one built by analogy with a form of Ga₂TeO₆, in space group P4_2/mnm."]}, "run_times": {"this_property": ["HSE06 single point, 2 runs (18 atoms): 8 s (32 k-points) and 9 s (24 k-points) on 16 vCPUs (AMD EPYC).", "HSE06+SOC single point (18 atoms, 24 k-points): 40 s on 16 vCPUs (AMD EPYC).", "Together these used 15 vCPU-minutes."]}}